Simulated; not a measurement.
{"formula": "BaHfF6", "space_group": "Cmme", "property": "lattice thermal conductivity", "of": {"temperature_K": 600}, "method": {"name": "the phonons' Boltzmann equation by relaxation times, with three-phonon and isotope scattering, and wave-like tunnelling between branches, on forces from r²SCAN", "program": "The DFT code and phono3py 4.13, with our own scripts for the force constants", "known_error": "In our tests near 300 K, some in PBEsol, crystals that were too anharmonic for this method or had imaginary modes came out at 0.3 to 4 times the measured value."}, "notes": ["The crystal is taken as perfectly ordered, and any mixing of its elements on one kind of site, as in a solid solution, would usually lower the conductivity, and greatly if their masses differ widely.", "An element's sites are numbered in the order in which the structure lists them.", "The values leave out spin–orbit coupling.", "The remaining notes are on the crystal's structure and ground state.", "The gap of a halide in r²SCAN is typically 25 to 35% too narrow, by our tests.", "With spin–orbit coupling a gap in r²SCAN is usually too narrow, so it needn't be nearer the real one than the gap without."], "caution": "Some of these results are doubtful; see the notes after them.", "structure": {"cell": {"a": 7.578, "b": 11.487, "c": 5.459}, "sites": [["Ba", "4g", 0, 0.25, 0.4375], ["Hf", "4a", 0.25, 0, 0], ["F", "8m", 0, 0.0656, 0.1571], ["F", "16o", 0.1922, 0.1259, 0.7525]], "relaxed_in": "r²SCAN", "starting_structure": "a calculated one from the Materials Project"}, "values": {"conductivity_W_per_m_K": null}, "ground_state": {"method": "r²SCAN", "program": "dft", "energy_above_hull_meV_per_atom": 9, "magnetic_order": "none"}, "notes_on_the_results": {"notes": ["The conductivity isn't settled, since the fitted force constants give imaginary phonons, among them one of 14i cm⁻¹ at Γ, with 96% of its kinetic energy on F (80% on F2 and 16% on F1), so the crystal may be unstable at 0 K in this method, though the error from the fit or the k-points can be as large in a soft mode.", "With the imaginary modes simply left out, phono3py gives 1.4 W/(m K) at 600 K, as a mean over directions, with principal values from 1.0 to 2.0. That is by relaxation times and tunnelling, and without four-phonon scattering. It may be far off, and counts as no value. In our test in DFT, five real crystals with modes of up to 110i cm⁻¹ came out at 0.3 to 1.9 times their measured conductivities.", "Its harmonic spectrum, by frozen waves, leaves it unsettled whether any mode is imaginary. The lowest came out at 8i cm⁻¹ at Γ.", "The remaining notes are on the crystal's structure and ground state.", "The crystal lies 9 meV per atom above another structure of this formula, one built by analogy with a form of BaZrF₆, in space group P2_1/c."]}, "run_times": {"this_property": ["Drawing of randomly displaced supercells: 2 s on 4 vCPUs (AMD EPYC).", "r²SCAN single point, 56 runs: from 8 s (48 atoms, 2×2×2 k-mesh) to 24 s (80 atoms, 9 k-points) on 16 vCPUs (AMD EPYC), summing to 11 min.", "r²SCAN single point, 34 runs: from 15 s (48 atoms, 4 k-points) to 29 s (64 atoms, 4 k-points) on 4 vCPUs (AMD EPYC), summing to 13 min.", "r²SCAN DFPT permittivity and Born charges with their ground state (16 atoms, 48 k-points, further k-points of its own for the field's response): 11 s on 16 vCPUs (AMD EPYC).", "phono3py, harmonic phonons, after a fit of force constants to given forces (16 atoms, 630 q-points): 54 s on 16 vCPUs (Intel Xeon).", "phono3py, phonon Boltzmann transport by relaxation times with three-phonon scattering, after a fit of force constants to given forces (16 atoms, 630 q-points): 3.1 min on 16 vCPUs (Intel Xeon).", "Together these used 4.8 vCPU-hours."]}}